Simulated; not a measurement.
{"formula": "ScPdAgIn", "space_group": "F-43m", "property": "relaxed structure and formation energy", "method": {"name": "r²SCAN", "program": "dft", "known_error": "On alloys and other crystals with few anions or none in our tests, it missed measured formation enthalpies by 0.05 eV per atom and volumes by 1.5% on average. Its competing phases and elements may have used any of our builds. Put on one zero, their energies agreed within 0.13 meV per atom in nine of ten, but about one magnetic run in fifty ended in another state."}, "notes": ["A learned potential took the relaxation's first steps, and DFT finished it. No distortion of lower symmetry was looked for, except any that an order of spins or orbitals brings, so the crystal may be unstable against one.", "The hull is built from a list of measured and predicted phases of these elements, in the same method. Most of those were relaxed by a learned potential and then loosely by DFT, which in a few left the potential's cell as it was.", "In our tests the cohesive energies of 22 transition metals missed by 0.4 eV per atom on average, and a compound carries its elements' errors in proportion.", "The states at the Fermi level are averaged over about 0.1 eV.", "The formation energy is relative to hcp Sc (ferromagnetic in r²SCAN, unlike the real metal; the moments lower that metal by about 40 meV per Sc atom), fcc Pd (ferromagnetic in r²SCAN, unlike the real metal; the moments lower that metal by about 10 meV per Pd atom), fcc Ag and tetragonal In.", "Our list of phases has no other structure of this formula, so none was compared."], "values": {"formation_energy_eV_per_atom": -0.595, "energy_above_hull_meV_per_atom": 15, "cohesive_energy_eV_per_atom": 3.94, "band_gap_eV": 0.0, "states_at_fermi_level_per_eV_per_atom": 0.52, "unenhanced_sommerfeld_coefficient_mJ_per_K2_per_mol_of_atoms": 1.22, "density_g_per_cm3": 8.51, "volume_Å3_per_atom": 18.24, "magnetic_order": "none", "dimensions_of_bonding": 3, "is_polar": false, "nearest_neighbours_Å": {"Pd–In": 2.87, "Sc–Ag": 2.87, "Sc–Pd": 2.87}, "neighbours": {"Sc": "4 Pd at 2.87 Å, 4 Ag at 2.87 Å and 6 In at 3.32 Å", "Pd": "4 Sc at 2.87 Å, 4 In at 2.87 Å and 6 Ag at 3.32 Å", "Ag": "4 Sc at 2.87 Å, 4 In at 2.87 Å and 6 Pd at 3.32 Å", "In": "4 Pd at 2.87 Å, 4 Ag at 2.87 Å and 6 Sc at 3.32 Å"}, "lowest_mixture_of_other_formulas": [{"formula": "ScPdIn", "space_group": "P-62m", "share_of_atoms": 0.75, "formation_energy_eV_per_atom": -0.814, "structure_is_by_analogy": true}, {"formula": "Ag", "share_of_atoms": 0.25}], "energy_above_that_mixture_meV_per_atom": 15}, "structure": {"cell": {"a": 6.633}, "sites": [["Sc", "4a", 0, 0, 0], ["Pd", "4c", 0.25, 0.25, 0.25], ["Ag", "4d", 0.75, 0.75, 0.75], ["In", "4b", 0.5, 0.5, 0.5]], "relaxed_in": "r²SCAN", "before_relaxation": {"source": "a calculated one from the Open Quantum Materials Database", "space_group": "F-43m", "cell": {"a": 6.674}, "sites": [["Sc", "4a", 0, 0, 0], ["Pd", "4c", 0.25, 0.25, 0.25], ["Ag", "4d", 0.75, 0.75, 0.75], ["In", "4b", 0.5, 0.5, 0.5]]}}, "notes_on_the_results": {"notes": ["No lower state came from starting with parallel or opposed spins."]}, "run_times": {"relaxation_and_ground_state": ["The learned potential PET-MAD, first guess at the structure, which DFT may not use (4 atoms): 12 s on 4 vCPUs (AMD EPYC).", "r²SCAN single point, 8 runs: from 5 s (4 atoms, 432 k-points, light settings) to 19 s (8 atoms, 256 k-points, spin-polarised, light settings) on 4 vCPUs (AMD EPYC), summing to 71 s.", "r²SCAN relaxation, 2 runs (4 atoms, 4 steps): 7 s (8×8×8 k-mesh) and 18 s (14×14×14 k-mesh) on 4 vCPUs (AMD EPYC).", "r²SCAN single point with band energies (4 atoms, 9×9×9 k-mesh, bands at 108 k-points): 10 s on 4 vCPUs (AMD EPYC).", "Together these used 7.9 vCPU-minutes."]}}